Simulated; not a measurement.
{"formula": "HfRh3B", "space_group": "Pm-3m", "property": "optical response and colour of a metal", "method": {"name": "r²SCAN", "program": "dft", "known_error": "In our tests on 21 metals, its reflectance near 633 nm missed the measured one by 4 percentage points in the median, but by 19 to 28 in copper, TiN and AuAl₂, and in an earlier test by 38 in VN."}, "notes": ["The spectrum is that of independent particles, without local fields or spin–orbit coupling. The free electrons' damping isn't calculated, but taken as 0.1 eV. The transitions between bands are smeared by 0.1 eV, and their lifetimes, which would smooth peaks and dips, are left out.", "A reflectance is a flat surface's at normal incidence, and the colour is that of its mirror reflection in daylight. They and ε are means over polarisations. The film is free-standing and has that mean ε, and the sunlight is AM1.5G. The sphere is far smaller than the wavelength, and a value for a range is a mean over photon energy. The dip is the lowest clear local minimum from 390 to 750 nm, and its place is only rough."], "caution": "Some of these results are doubtful; see the notes after them.", "values": {"unscreened_plasma_energy_of_free_electrons_eV": null, "lowest_plasmon_eV": null, "interband_onset_eV": null, "reflectance_percent": {"450 nm": 58, "550 nm": 43, "633 nm": 43, "650 nm": 44}, "permittivity_at_633_nm": {"ε1": 8.3, "ε2": 15}, "dip_in_reflectance": {"wavelength_nm": 600, "reflectance_percent": 42}, "interband_ε2": {"0.5 eV": 14, "0.75 eV": 15, "1 eV": 20, "1.25 eV": 38, "1.5 eV": 37, "2 eV": 14, "3 eV": 24, "5 eV": 13}, "colour_CIELAB": {"L*": 72, "a*": 6, "b*": -13, "C*": 14}, "sunlight_absorbed_by_an_opaque_piece_percent": 47, "daylight_through_a_10_nm_film_percent": 28, "absorption_of_a_small_sphere_in_water_um2_per_um3": {"400 to 700 nm": 7.7, "700 to 1350 nm": 3.0}, "mean_interband_ε2_from_800_to_2500_nm": 26}, "structure": {"cell": {"a": 4.096}, "sites": [["Hf", "1a", 0, 0, 0], ["Rh", "3c", 0, 0.5, 0.5], ["B", "1b", 0.5, 0.5, 0.5]], "relaxed_in": "r²SCAN", "starting_structure": "a calculated one from the Materials Project"}, "ground_state": {"method": "r²SCAN", "program": "dft", "energy_above_hull_meV_per_atom": 43, "magnetic_order": "none"}, "notes_on_the_results": {"notes": ["In this method it is a semimetal, whose few free carriers depend on how the Fermi level is smeared. Their plasma energy comes out about 0.6 eV, which is too rough to count as a value, and the plasmon gets none either.", "Up to 8 eV, the mean ε₂ of the transitions between bands has local peaks of 44 at 1.4 eV, 39 at 2.8 eV and 8.9 at 7.6 eV. It is already over 1 at 0.3 eV, the lowest energy that is looked at, so no onset is given.", "Between 0.5 and 5 eV, a small sphere of it in water absorbs with its most prominent peak at 1.85 eV, where its cross-section for each volume is 9.3 μm² per μm³ and ε is 5.1 + 17i. By 5 eV that cross-section has risen further, to 42. The sphere's plasmon needs ε₁ near −3.5 and a small ε₂.", "The remaining notes are on the crystal's structure and ground state.", "The ground state's bands, in r²SCAN, touch or overlap only slightly, and that functional can close a real gap."]}, "run_times": {"this_property": ["r²SCAN single point with independent-particle optics (5 atoms, 864 k-points, 43 empty bands): 1.7 min on 4 vCPUs (Intel Xeon)."]}}